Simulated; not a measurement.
{"formula": "Y2ScZr3N6", "space_group": "C2/m", "property": "optical response and colour of a metal", "method": {"name": "r²SCAN", "program": "dft", "known_error": "In our tests on 21 metals, its reflectance near 633 nm missed the measured one by 4 percentage points in the median, but by 19 to 28 in copper, TiN and AuAl₂, and in an earlier test by 38 in VN."}, "notes": ["The spectrum is that of independent particles, without local fields or spin–orbit coupling. The free electrons' damping isn't calculated, but taken as 0.1 eV. The transitions between bands are smeared by 0.1 eV, and their lifetimes, which would smooth peaks and dips, are left out.", "A reflectance is a flat surface's at normal incidence, and the colour is that of its mirror reflection in daylight. They and ε are means over polarisations. The film is free-standing and has that mean ε, and the sunlight is AM1.5G. The sphere is far smaller than the wavelength, and a value for a range is a mean over photon energy. The dip is the lowest clear local minimum from 390 to 750 nm, and its place is only rough.", "The lowest plasmon is taken as the first energy at which ε₁ rises through zero with an ε₂ under 2, or under 5 if that zero is sharp. The strongest peak of energy loss can lie far higher."], "values": {"unscreened_plasma_energy_of_free_electrons_eV": 5.96, "least_unscreened_plasma_energy_over_polarisations_eV": 5.82, "polarisation_of_plasmon_and_onset": "none, as they are those of the mean ε", "lowest_plasmon_eV": 2.37, "interband_onset_eV": null, "width_of_clear_window_above_plasmon_eV": 0.45, "reflectance_percent": {"450 nm": 9, "550 nm": 55, "633 nm": 83, "650 nm": 84}, "permittivity_at_633_nm": {"ε1": -4.1, "ε2": 1.0}, "dip_in_reflectance": {"wavelength_nm": 490, "reflectance_percent": 2}, "interband_ε2": {"0.5 eV": 13, "0.75 eV": 4.5, "1 eV": 2.9, "1.25 eV": 1.8, "1.5 eV": 1.2, "2 eV": 0.52, "3 eV": 2.1, "5 eV": 4.3}, "plasmonic_quality_−ε1/ε2_at_633_nm": 4.0, "colour_CIELAB": {"L*": 76, "a*": 24, "b*": 70, "C*": 75}, "sunlight_absorbed_by_an_opaque_piece_percent": 31, "daylight_through_a_10_nm_film_percent": 90, "width_of_hyperbolic_range_eV": 0.0, "absorption_of_a_small_sphere_in_water_um2_per_um3": {"400 to 700 nm": 40, "700 to 1350 nm": 4.4}, "mean_interband_ε2_from_800_to_2500_nm": 3.6}, "structure": {"cell": {"a": 5.701, "b": 9.876, "c": 5.736, "beta": 109.35}, "sites": [["Y", "4g", 0, 0.3332, 0], ["Sc", "2a", 0, 0, 0], ["Zr", "2d", 0, 0.5, 0.5], ["Zr", "4h", 0, 0.1647, 0.5], ["N", "4i", 0.2374, 0, 0.737], ["N", "8j", 0.2498, 0.1623, 0.2628]], "relaxed_in": "r²SCAN", "starting_structure": "a calculated one from the Alexandria database"}, "ground_state": {"method": "r²SCAN", "program": "dft", "energy_above_hull_meV_per_atom": 21, "magnetic_order": "none"}, "notes_on_the_results": {"notes": ["The free electrons' plasma energy is 5.96 eV (6.1 nearly perpendicular to the ab plane, 6.0 at 3° from a and 5.8 along b). With the transitions between bands, the lowest plasmon lies at 2.37 eV, where the mean ε₁ rises through zero and ε₂, with the free electrons' part, is 0.61.", "The mean ε₂ of the transitions between bands is already over 1 at 0.3 eV, the lowest energy that is looked at, so no onset is given. But it falls under 1 higher up. Counting only energies below 5 eV, it stays there longest from 1.59 eV, and that stretch ends at 2.82 eV. It stays under 1 from the plasmon up to 2.82 eV, which is a clear window of 0.45 eV.", "At 633 nm, depending on the polarisation, the reflectance runs from 79 to 85%, a contrast of 5 points by the unrounded values.", "Between 0.5 and 5 eV, a small sphere of it in water absorbs with its most prominent peak at 2.01 eV, where its cross-section for each volume is 232 μm² per μm³ and ε is −3.4 + 0.81i. The sphere's plasmon needs ε₁ near −3.5 and a small ε₂."]}, "run_times": {"this_property": ["r²SCAN single point with independent-particle optics (12 atoms, 448 k-points, 130 bands, k·p interpolation between the k-points): 51 s on 16 vCPUs (AMD EPYC)."]}}